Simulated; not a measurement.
{"series": "Ions by the loss of X from Te(OSiMe3)X, in the gas", "what_changes": "the ligand X", "about": "These values are gathered from the members' own records, and the series may have further members that aren't given here. A pair of members is compared in the methods that have both. The methods disagree on it if two put it in opposite orders, each by more than any stated margin, and it's otherwise too close to tell if one is within that margin. Signs are counted likewise. A percentage is null where the mean size is within the margin. Agreement between methods doesn't show that they're right.", "quantities": [{"quantity": "the threshold at 0 K of dissociative attachment, with the electron on what is lost, in eV", "methods_and_checks": ["A threshold is the least energy that an electron has to bring for the parts at rest, with no barrier or resonance calculated, and a negative one means that the step gives out energy. Single points in PySCF, in a triple-zeta basis with diffuse functions (quadruple zeta for CCSD(T)), on ωB97X-D3(BJ) structures, with a shared spin–orbit shift and, unless the value is vertical, zero-point energy. A member may never have been made. Each ion has the lowest form that any start reached. Other isomers weren't searched for, and may lie lower. Thresholds of attachment aren't checked against measurements."], "members": [{"member": "e⁻ + TeH(OSiMe3) → Te(OSiMe3) + H⁻ (X = H)", "ωB97M-V": 1.8, "PBE0-D3(BJ)": 1.94, "r²SCAN-D4": 1.85, "B2GP-PLYP-D3(BJ)": 1.98, "CCSD(T)": 1.88}, {"member": "e⁻ + TeMe(OSiMe3) → Te(OSiMe3) + CH3⁻ (X = Me)", "ωB97M-V": 2.17, "PBE0-D3(BJ)": 2.29, "r²SCAN-D4": 2.17, "B2GP-PLYP-D3(BJ)": 2.22, "CCSD(T)": 2.18}, {"member": "e⁻ + TeCl(OSiMe3) → Te(OSiMe3) + Cl⁻ (X = Cl)", "ωB97M-V": -0.9, "PBE0-D3(BJ)": -0.78, "r²SCAN-D4": -0.84, "B2GP-PLYP-D3(BJ)": -0.87, "CCSD(T)": -0.84}], "agreement": {"margin": 0.05, "all methods": {"on_each_member's_sign": {"agree": 3, "disagree": 0}, "on_each_pair's_order": {"agree": 3, "disagree": 0}}, "PBE0-D3(BJ) against ωB97M-V": {"on_each_member's_sign": {"agree": 3, "disagree": 0}, "on_each_pair's_order": {"agree": 3, "disagree": 0}, "mean_difference": 0.127, "mean_absolute_difference_as_percent_of_the_mean_size": 7.8, "mean_absolute_difference_in_changes_between_members_as_percent_of_their_mean_size": 0.7}, "r²SCAN-D4 against ωB97M-V": {"on_each_member's_sign": {"agree": 3, "disagree": 0}, "on_each_pair's_order": {"agree": 3, "disagree": 0}, "mean_difference": 0.0367, "mean_absolute_difference_as_percent_of_the_mean_size": 2.3, "mean_absolute_difference_in_changes_between_members_as_percent_of_their_mean_size": 2.0}, "B2GP-PLYP-D3(BJ) against ωB97M-V": {"on_each_member's_sign": {"agree": 3, "disagree": 0}, "on_each_pair's_order": {"agree": 3, "disagree": 0}, "mean_difference": 0.0867, "mean_absolute_difference_as_percent_of_the_mean_size": 5.3, "mean_absolute_difference_in_changes_between_members_as_percent_of_their_mean_size": 4.9}, "CCSD(T) against ωB97M-V": {"on_each_member's_sign": {"agree": 3, "disagree": 0}, "on_each_pair's_order": {"agree": 3, "disagree": 0}, "mean_difference": 0.05, "mean_absolute_difference_as_percent_of_the_mean_size": 3.1, "mean_absolute_difference_in_changes_between_members_as_percent_of_their_mean_size": 2.3}}}, {"quantity": "the threshold at 0 K of dissociative ionisation, in eV", "methods_and_checks": ["A threshold is the least energy that an electron has to bring for the parts at rest, with no barrier or resonance calculated, and a negative one means that the step gives out energy. Single points in PySCF, in a triple-zeta basis with diffuse functions (quadruple zeta for CCSD(T)), on ωB97X-D3(BJ) structures, with a shared spin–orbit shift and, unless the value is vertical, zero-point energy. A member may never have been made. Each ion has the lowest form that any start reached. Other isomers weren't searched for, and may lie lower. The check that follows covers only the members that are marked as within it. On 16 measured thresholds of dissociative ionisation (of halomethanes, three hydrides and three carbonyls), ωB97M-V is off by a mean of 0.25 eV (2.1%), which passes the limit of 3% that was set beforehand, as do its trends."], "members": [{"member": "e⁻ + TeH(OSiMe3) → Te(OSiMe3)⁺ + H + 2 e⁻ (X = H)", "ωB97M-V": 10.49, "PBE0-D3(BJ)": 10.34, "r²SCAN-D4": 10.3, "B2GP-PLYP-D3(BJ)": 10.32, "CCSD(T)": 10.51}, {"member": "e⁻ + TeMe(OSiMe3) → Te(OSiMe3)⁺ + CH3 + 2 e⁻ (X = Me)", "ωB97M-V": 10.15, "PBE0-D3(BJ)": 10.04, "r²SCAN-D4": 9.81, "B2GP-PLYP-D3(BJ)": 9.99, "CCSD(T)": 10.14}, {"member": "e⁻ + TeCl(OSiMe3) → Te(OSiMe3)⁺ + Cl + 2 e⁻ (X = Cl)", "ωB97M-V": 10.62, "PBE0-D3(BJ)": 10.56, "r²SCAN-D4": 10.5, "B2GP-PLYP-D3(BJ)": 10.47, "CCSD(T)": 10.59}], "agreement": {"margin": 0.05, "all methods": {"on_each_member's_sign": {"agree": 3, "disagree": 0}, "on_each_pair's_order": {"agree": 3, "disagree": 0}}, "PBE0-D3(BJ) against ωB97M-V": {"on_each_member's_sign": {"agree": 3, "disagree": 0}, "on_each_pair's_order": {"agree": 3, "disagree": 0}, "mean_difference": -0.107, "mean_absolute_difference_as_percent_of_the_mean_size": 1.0, "mean_absolute_difference_in_changes_between_members_as_percent_of_their_mean_size": 19.1}, "r²SCAN-D4 against ωB97M-V": {"on_each_member's_sign": {"agree": 3, "disagree": 0}, "on_each_pair's_order": {"agree": 3, "disagree": 0}, "mean_difference": -0.217, "mean_absolute_difference_as_percent_of_the_mean_size": 2.1, "mean_absolute_difference_in_changes_between_members_as_percent_of_their_mean_size": 46.8}, "B2GP-PLYP-D3(BJ) against ωB97M-V": {"on_each_member's_sign": {"agree": 3, "disagree": 0}, "on_each_pair's_order": {"agree": 3, "disagree": 0}, "mean_difference": -0.16, "mean_absolute_difference_as_percent_of_the_mean_size": 1.5, "mean_absolute_difference_in_changes_between_members_as_percent_of_their_mean_size": 4.3}, "CCSD(T) against ωB97M-V": {"on_each_member's_sign": {"agree": 3, "disagree": 0}, "on_each_pair's_order": {"agree": 3, "disagree": 0}, "mean_difference": -0.00667, "mean_absolute_difference_as_percent_of_the_mean_size": 0.2, "mean_absolute_difference_in_changes_between_members_as_percent_of_their_mean_size": 10.6}}}, {"quantity": "the threshold at 0 K of dissociative attachment, with the electron on what remains, in eV", "methods_and_checks": ["A threshold is the least energy that an electron has to bring for the parts at rest, with no barrier or resonance calculated, and a negative one means that the step gives out energy. Single points in PySCF, in a triple-zeta basis with diffuse functions (quadruple zeta for CCSD(T)), on ωB97X-D3(BJ) structures, with a shared spin–orbit shift and, unless the value is vertical, zero-point energy. A member may never have been made. Each ion has the lowest form that any start reached. Other isomers weren't searched for, and may lie lower. Thresholds of attachment aren't checked against measurements."], "members": [{"member": "e⁻ + TeH(OSiMe3) → Te(OSiMe3)⁻ + H (X = H)", "ωB97M-V": 0.56, "PBE0-D3(BJ)": 0.58, "r²SCAN-D4": 0.6, "B2GP-PLYP-D3(BJ)": 0.54, "CCSD(T)": 0.55}, {"member": "e⁻ + TeMe(OSiMe3) → Te(OSiMe3)⁻ + CH3 (X = Me)", "ωB97M-V": 0.22, "PBE0-D3(BJ)": 0.29, "r²SCAN-D4": 0.11, "B2GP-PLYP-D3(BJ)": 0.22, "CCSD(T)": 0.18}, {"member": "e⁻ + TeCl(OSiMe3) → Te(OSiMe3)⁻ + Cl (X = Cl)", "ωB97M-V": 0.69, "PBE0-D3(BJ)": 0.8, "r²SCAN-D4": 0.8, "B2GP-PLYP-D3(BJ)": 0.69, "CCSD(T)": 0.63}], "agreement": {"margin": 0.05, "all methods": {"on_each_member's_sign": {"agree": 3, "disagree": 0}, "on_each_pair's_order": {"agree": 3, "disagree": 0}}, "PBE0-D3(BJ) against ωB97M-V": {"on_each_member's_sign": {"agree": 3, "disagree": 0}, "on_each_pair's_order": {"agree": 3, "disagree": 0}, "mean_difference": 0.0667, "mean_absolute_difference_as_percent_of_the_mean_size": 13.6, "mean_absolute_difference_in_changes_between_members_as_percent_of_their_mean_size": 19.1}, "r²SCAN-D4 against ωB97M-V": {"on_each_member's_sign": {"agree": 3, "disagree": 0}, "on_each_pair's_order": {"agree": 3, "disagree": 0}, "mean_difference": 0.0133, "mean_absolute_difference_as_percent_of_the_mean_size": 17.7, "mean_absolute_difference_in_changes_between_members_as_percent_of_their_mean_size": 46.8}, "B2GP-PLYP-D3(BJ) against ωB97M-V": {"on_each_member's_sign": {"agree": 3, "disagree": 0}, "on_each_pair's_order": {"agree": 3, "disagree": 0}, "mean_difference": -0.00667, "mean_absolute_difference_as_percent_of_the_mean_size": 1.4, "mean_absolute_difference_in_changes_between_members_as_percent_of_their_mean_size": 4.3}, "CCSD(T) against ωB97M-V": {"on_each_member's_sign": {"agree": 3, "disagree": 0}, "on_each_pair's_order": {"agree": 3, "disagree": 0}, "mean_difference": -0.0367, "mean_absolute_difference_as_percent_of_the_mean_size": 7.5, "mean_absolute_difference_in_changes_between_members_as_percent_of_their_mean_size": 10.6}}}]}